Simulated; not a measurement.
{"formula": "SrSnV2O8", "space_group": "C2/c", "property": "point defect", "of": {"defect": "Sn on V's site"}, "method": {"name": "HSE06 supercell at one k-point, with the atoms held where r²SCAN left them after a search in PBEsol, and corrected for its size", "program": "VASP 6.6.1, with our DFT code for the band gap and the permittivities, and pydefect 0.10.1 for the correction"}, "notes": ["Charges from +3 to −1 were calculated, in a supercell of 96 atoms whose images lie 10.3 Å apart. There, at one mean-value k-point, away from Γ, VASP relaxed 18 defect structures with PBEsol, and then, with r²SCAN, the best at each charge that the defect held. A relaxation stops, often at its first step in the second functional, once it is predicted to gain under 4 meV more in the first or 8 meV in the second, and that gain is counted. One that runs out of steps may have up to 50 meV left. The size correction (after Kumagai and Oba) uses a static permittivity of 7.3 to 10.4 by axis.", "VASP then ran HSE06 on four of the defect's structures and on the perfect cell, with the atoms held. Those are the states that were stable in r²SCAN or might become so, and the hybrid hasn't tested any other charge. The valence-band top is the perfect cell's highest level, moved by r²SCAN's step from its k-point to the true top, and the gap of 4.9 eV is HSE06's by our DFT code. These values leave out spin–orbit coupling, which hardly changes the ground state's gap.", "This Sn has no valence electron left to give once the defect's charge is −1, so at +1 the further holes are on the host's atoms. Only the nearest neighbours are listed, so longer bonds may be left out.", "In such a compound of V, HSE06's gap may be too wide as well as too narrow, and the levels' depths err with it.", "The remaining notes are on the crystal's structure and ground state.", "In our tests on thirteen oxides of pentavalent V, the gap in r²SCAN was from 13% narrower than the measured one to 30% wider, and more often wider."], "caution": "Some of these results are doubtful; see the notes after them.", "structure": {"cell": {"a": 16.718, "b": 5.669, "c": 8.583, "beta": 118.91}, "sites": [["Sr", "4e", 0, 0.6724, 0.25], ["Sn", "4c", 0.25, 0.25, 0], ["V", "8f", 0.1404, 0.2327, 0.2611], ["O", "8f", 0.0396, 0.2804, 0.087], ["O", "8f", 0.1375, 0.0408, 0.8557], ["O", "8f", 0.1589, 0.4722, 0.4033], ["O", "8f", 0.2254, 0.2254, 0.2083]], "relaxed_in": "r²SCAN", "starting_structure": "a guess, made by putting other elements into another crystal's structure, and relaxing or resizing it with learned potentials"}, "values": {"host_band_gap_eV": 4.86, "stable_charges": null, "transition_levels": [{"charges": "+2/+1", "above_valence_band_eV": null, "below_conduction_band_eV": null}, {"charges": "+1/0", "above_valence_band_eV": null, "below_conduction_band_eV": null}, {"charges": "0/-1", "above_valence_band_eV": 1.77, "below_conduction_band_eV": 3.08}]}, "ground_state": {"method": "r²SCAN", "program": "our DFT code", "energy_above_hull_meV_per_atom": 0, "magnetic_order": "none"}, "notes_on_the_results": {"notes": ["The study in r²SCAN has these doubts. The closed shell at a charge of +1 came out unstable beside a stable open one, from whose structure it wasn't started. So a lower form or spin of it may have been missed, and its energy and levels aren't settled. The hybrid ran only on its structures, so a level beside a charge of +1 isn't settled here either.", "As the Fermi level rises through the gap, the defect's charge seems to go from +2 to +1, then 0, then −1. (+2/+1) isn't settled, and came out 1.22 eV above the valence-band top and 3.63 eV below the conduction-band bottom. (+1/0) isn't settled, and came out 1.23 eV above the valence-band top and 3.63 eV below the conduction-band bottom. (0/−1) lies 1.77 eV above the valence-band top and 3.08 eV below the conduction-band bottom.", "Counting from the valence-band top, the study from r²SCAN's energies, in the same gap, has (+2/0) at 1.06 eV; (0/−1) at 1.77 eV. Not all of that study's levels are settled.", "At a charge of −1, it has 4 O at 1.92 to 1.97 Å, where V had 4 O at 1.65 to 1.76 Å. At a charge of 0, with one unpaired electron and 85% of the atoms' spin on one O, it has 4 O at 1.91 to 2.03 Å, where V had 4 O at 1.65 to 1.76 Å. At a charge of +1, it has 5 O at 1.90 to 2.14 Å, where V had 4 O at 1.65 to 1.76 Å, and lies 0.7 Å off the site, and one O atom has moved 1.0 Å off its site, and two O have formed a bond of 1.54 Å. At a charge of +2, with one unpaired electron and 96% of the atoms' spin on two O, it has 4 O at 1.87 to 2.12 Å, where V had 4 O at 1.65 to 1.76 Å (of which 1 O is now 2.30 Å away), and lies 1.0 Å off the site, and one O atom has moved 1.0 Å off its site, and two O have formed a bond of 1.38 Å.", "At a charge of +2, HSE06 leaves a force of 1.5 eV/Å, net of any in the perfect cell, on an atom, so that state might gain up to some tenths of an eV by relaxing."], "on_the_method": {"known_error": "This sort of defect wasn't checked systematically, but donors' levels deeper than 0.1 eV were 0.3 eV from measured ones on average, and anion vacancies' 0.5 eV."}}, "run_times": {"this_property": ["Our DFT code, HSE06 single point with band energies (24 atoms, 16 k-points, bands at 2 k-points): 61 s on 16 vCPUs (Intel Xeon).", "Our DFT code, r²SCAN single point with band energies (24 atoms, 60 k-points, bands at 4 k-points): 9 s on 16 vCPUs (Intel Xeon).", "Our DFT code, r²SCAN DFPT Γ-point phonons, permittivity and Born charges with their ground state (24 atoms, 24 k-points, further k-points of its own for the field's response): 54 s on 16 vCPUs (Intel Xeon).", "pydefect, finite-size charge corrections, 23 runs: 2 to 4 s each on 4 vCPUs, summing to 59 s.", "Its runs, timed or not, include those on the perfect crystal, and the semilocal search for the defect's structures."]}}